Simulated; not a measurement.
{"film": "amorphous InGaZnO₄", "defect": "an oxygen vacancy", "method": "Plane-wave PAW DFT in VASP 6.6.1, with the potentials In_d, Ga_d_GW, Zn, O and H, at 450 eV, in a periodic amorphous cell of about 72 metal atoms, made self-consistent at the one k-point (¼, ¼, ¼). Each run begins with a rough one in PBEsol, which in a charged cell gives a BRMIX warning, as it starts from neutral atoms. Every run is a single point at a structure that r²SCAN relaxed in our DFT code, in a cell that a learned potential had quenched. A defect's structure is a minimum from a search about one site. It needn't be the lowest there, nor its charge the stable one. The cell has one defect for about 100 O, and a uniform background cancels any charge. Its O are matched to the perfect film's by the least movement, which also names any vacant site, and a distance from the defect is from the nearest of that site and its H. The O K edge is the absorption of X-rays by one O's 1s electron, in the dipole approximation, as the mean of three polarisations. The cell is made self-consistent, without spin, with a whole 1s electron or half of one taken from that O and from the cell, in the meta-GGA r²SCAN or LAK. With that density held, the empty levels are found at four special k-points. A line's energy is its level, plus the cost in total energy of the whole hole in the same functional, plus one constant for each method, which puts crystalline ZnO's highest peak at 537.6 eV, the median of seven published spectra, which span 1.1 eV. Lines are Gaussians, 1 eV wide at half height, and there are no vibrations or excitations of a second electron. Everything is for 528 to 548 eV. The edge is where the cross-section first reaches 0.25 Mb, the mean energy is weighted by it, and a peak is a maximum that stands out by 3% of the highest. An initial-state shift is the depth of r²SCAN's 1s level with no hole, less the mean in the perfect cell. For that, the levels of the half of the atoms that lie furthest from the defect are aligned with the perfect cell's. The O is the hydroxyl's, or at a vacancy the one within 4 Å whose level the vacancy changes most, up or down. It's compared with the O at the same site of the perfect film. A film's spectrum would be the mean over all its O. In, Ga and Zn count as bonded to O within 2.65, 2.35 and 2.5 Å, and to H within 2.45, 2.2 and 2.25, and H to O within 1.3.", "film's_making": "The film is modelled by 8 cubic, periodic and stoichiometric cells of 168 atoms, with no surface and no hydrogen of their own. A learned potential cooled each from a melt, at 10 K/ps from 1,900 to 700 K, at no pressure. r²SCAN relaxed the cells to zero pressure, though a cube keeps a shear stress of about 1 GPa, and aged them: it put a vacancy (neutral, and +2) or a proton at each O, or a hydride beside each metal atom, relaxed, undid that and relaxed again, and kept any form that was over 0.04 eV lower with no O–O or metal–metal bond. A wider search can still find lower ones. A sputtered or ALD film isn't made so, and its structure may differ.", "known_errors": "At three sites in r²SCAN with a whole hole, a 3×3×3 mesh in place of the four k-points changed the cross-section by 1% on average, and moved the edge and peaks by at most 0.1 eV, though a faint peak can come or go. No larger cell was tried, and no second code has repeated a spectrum.", "lab_check": "Six measured peaks of crystalline β-Ga₂O₃, In₂O₃ and Mg(OH)₂ were compared with our nearest ones. On the scale that we had fixed beforehand, from the highest peaks of ZnO and MgO, r²SCAN's with a whole hole were 1.0 eV off on average, or 30% of the peaks' spacing, which misses our bar of 15%. That matched different peaks of MgO, so after seeing the spectra we set the scale here on ZnO alone. On it the miss is 0.5 eV (15%) with a whole hole in either functional, which is no fresh test. Half a hole does as well on the oxides, but gives no separate first peak in the hydroxide. The heights weren't checked, and we found no measured spectrum of a film like these or of a defect.", "series": "O K edges: oxygen vacancies in amorphous InGaZnO₄", "cell": {"name": "cell 1, site 77", "atoms_with_no_defect": "In24 Ga24 Zn24 O96", "side_Å": 12.93, "film's_density_g/cm³": 5.84}, "charge": "0", "metals_about_the_vacant_site_in_the_perfect_film": "In2Zn2", "atoms_within_4_Å_of_the_defect_or_described_below,_by_their_numbers_in_this_cell,_xyz_in_Å": "the vacant site: 0.00 0.00 0.00; In 7: -0.39 -0.52 -1.23; Zn 68: 0.82 -1.16 1.18; O 144: -1.43 1.56 -0.83; In 8: -1.76 1.08 1.29; O 157: -0.60 -0.31 2.47; O 82: 2.22 0.69 1.30; Zn 69: 1.37 2.31 0.72; O 129: -0.56 -2.72 1.00; O 95: -0.45 2.74 1.33; O 101: -1.44 -0.19 -3.02; O 135: -3.26 -0.30 0.68; O 108: 1.25 3.03 -1.06; O 159: 2.40 -2.09 -1.50; O 90: 3.14 0.97 -1.54; O 142: 2.32 -2.44 1.41; In 15: -0.78 3.59 -0.94; Zn 49: -2.44 1.51 -2.50; O 127: -2.58 -2.52 -1.50; In 0: -1.42 -2.37 2.87", "about_this_form": ["In r²SCAN this form's highest filled level lies 0.3 to 0.7 eV under the conduction edge. "], "O": "atom 127", "is": "the most changed O within 4 Å", "neighbours_(and_how_many_O_each_metal_has)": "Zn at 1.92 Å (4 O), In at 2.08 Å (5 O), In at 2.08 Å (5 O)", "from_the_defect_Å": 3.91, "in_the_perfect_film": "Zn at 1.98 Å (4 O), In at 2.09 Å (5 O), In at 2.16 Å (5 O), In at 2.16 Å (5 O)", "moved_from_there_Å": 0.05, "initial-state_shift_in_r²SCAN_eV": -0.48, "of_which_the_change_from_the_perfect_film_eV": -0.59, "absorption_in_the_perfect_film": {"cross-section_in_Mb_at_every_0.5_eV_from_528_eV": {"r²SCAN, whole hole": "0.00 0.00 0.00 0.00 0.00 0.00 0.02 0.10 0.29 0.60 0.92 0.94 0.76 0.65 0.66 0.75 0.87 0.88 0.82 0.74 0.67 0.63 0.66 0.69 0.63 0.55 0.51 0.53 0.55 0.53 0.46 0.35 0.29 0.28 0.28 0.30 0.31 0.34 0.39 0.41 0.38", "r²SCAN, half a hole": "0.00 0.00 0.00 0.00 0.00 0.02 0.07 0.17 0.33 0.57 0.84 0.92 0.79 0.71 0.71 0.82 0.97 0.99 0.96 0.89 0.78 0.73 0.79 0.82 0.79 0.74 0.71 0.74 0.74 0.68 0.52 0.41 0.37 0.35 0.34 0.35 0.37 0.42 0.46 0.45 0.42", "LAK, whole hole": "0.00 0.00 0.00 0.00 0.00 0.01 0.03 0.11 0.31 0.61 0.90 0.90 0.73 0.64 0.66 0.76 0.88 0.84 0.75 0.68 0.62 0.58 0.63 0.67 0.61 0.54 0.50 0.51 0.53 0.51 0.44 0.35 0.30 0.28 0.28 0.29 0.31 0.34 0.39 0.41 0.37"}, "peaks_in_eV_(and_Mb)": {"r²SCAN, whole hole": "533.3 (0.98), 536.2 (0.90), 539.4 (0.70), 542.0 (0.55), 547.4 (0.41)", "r²SCAN, half a hole": "533.4 (0.93), 536.3 (1.00), 539.5 (0.82), 541.8 (0.75), 547.1 (0.46)", "LAK, whole hole": "533.2 (0.94), 536.1 (0.89), 539.4 (0.67), 542.0 (0.53), 547.4 (0.41)"}, "edge_eV": {"r²SCAN, whole hole": 531.92, "r²SCAN, half a hole": 531.77, "LAK, whole hole": 531.88}, "mean_energy_eV": {"r²SCAN, whole hole": 538.62, "r²SCAN, half a hole": 538.85, "LAK, whole hole": 538.61}}, "absorption_with_the_defect": {"cross-section_in_Mb_at_every_0.5_eV_from_528_eV": {"r²SCAN, whole hole": "0.00 0.00 0.00 0.00 0.03 0.09 0.20 0.31 0.52 0.76 0.90 0.83 0.64 0.71 0.81 0.76 0.67 0.64 0.63 0.58 0.50 0.56 0.61 0.63 0.63 0.63 0.59 0.50 0.45 0.41 0.36 0.31 0.30 0.31 0.31 0.31 0.33 0.36 0.38 0.39 0.38", "r²SCAN, half a hole": "0.00 0.00 0.00 0.02 0.07 0.14 0.22 0.31 0.50 0.78 1.00 0.87 0.78 0.84 0.83 0.79 0.77 0.81 0.82 0.65 0.58 0.63 0.71 0.77 0.82 0.84 0.80 0.69 0.56 0.48 0.41 0.37 0.37 0.36 0.35 0.37 0.40 0.41 0.43 0.44 0.40", "LAK, whole hole": "0.00 0.00 0.00 0.01 0.04 0.11 0.20 0.31 0.52 0.76 0.90 0.79 0.63 0.72 0.80 0.74 0.64 0.60 0.59 0.53 0.48 0.54 0.59 0.62 0.62 0.61 0.56 0.49 0.45 0.40 0.35 0.30 0.29 0.31 0.31 0.31 0.33 0.36 0.37 0.38 0.37"}, "peaks_in_eV_(and_Mb)": {"r²SCAN, whole hole": "533.1 (0.91), 535.0 (0.81), 539.6 (0.63)", "r²SCAN, half a hole": "533.0 (1.00), 534.7 (0.84), 536.8 (0.84), 540.4 (0.84), 547.3 (0.44)", "LAK, whole hole": "533.0 (0.91), 535.0 (0.80), 539.7 (0.62)"}, "edge_eV": {"r²SCAN, whole hole": 531.25, "r²SCAN, half a hole": 531.22, "LAK, whole hole": 531.25}, "mean_energy_eV": {"r²SCAN, whole hole": 538.34, "r²SCAN, half a hole": 538.46, "LAK, whole hole": 538.31}}, "change_from_the_perfect_film_eV": {"edge": {"r²SCAN, whole hole": -0.67, "r²SCAN, half a hole": -0.55, "LAK, whole hole": -0.63}, "mean energy": {"r²SCAN, whole hole": -0.28, "r²SCAN, half a hole": -0.38, "LAK, whole hole": -0.29}}, "run_times": ["r²SCAN ground state, with core levels and field gradients, in VASP, 2 runs (167 to 168 atoms): 528 to 577 s each on 16 vCPUs (AMD EPYC).", "r²SCAN single point with a core hole, and its absorption at that density, in VASP, 2 runs (167 to 168 atoms): 2,042 to 2,290 s each on 16 vCPUs (AMD EPYC, Intel Xeon).", "r²SCAN single point with half a core hole, and its absorption at that density, in VASP, 2 runs (167 to 168 atoms): 1,932 to 3,907 s each on 16 vCPUs (AMD EPYC, Intel Xeon).", "LAK single point with a core hole, and its absorption at that density, in VASP, 2 runs (167 to 168 atoms): 2,671 to 3,425 s each on 16 vCPUs (Intel Xeon).", "LAK ground state, with core levels and field gradients, in VASP, 2 runs (167 to 168 atoms): 547 to 626 s each on 16 vCPUs (AMD EPYC, Intel Xeon)."]}